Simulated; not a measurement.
{"formula": "CdGaIO6", "space_group": "P-31c", "property": "refractive index and optical absorption", "method": {"name": "r²SCAN by independent particles, moved to HSE06's gap, without excitons, local fields, phonons or spin–orbit coupling", "program": "dft", "known_error": "In our tests on 54 crystals with direct gaps over 1.2 eV, it missed the refractive index measured below the gap by 3% on average, while Abbe numbers were about a quarter too high, and absorption near the edge was often only half the measured."}, "notes": ["If p, d or f levels of I form a band edge, spin–orbit coupling mixes them, which can brighten a weak or forbidden transition, though not one that parity forbids, and can shrink the spread between polarisations.", "The onsets share the error of HSE06's gap. In our tests on 31 oxides and halides of Zn, Cd, Ga, In, Ge, Sn or Sb, HSE06's gap was nearly always narrower than the measured one, by 0.55 eV on average.", "The remaining notes are on the crystal's structure and ground state.", "The gap of an oxide of Zn, Cd, In or tetravalent Sn in r²SCAN is often half the real one."], "values": {"refractive_index_at_long_wavelengths": 1.91, "electronic_permittivity": 3.66, "refractive_index_at_589_nm": 1.95, "refractive_index_at_589_nm_by_polarisation": {"across c": 1.96, "along c": 1.92}, "birefringence_at_long_wavelengths": 0.043, "birefringence_at_589_nm": 0.042, "abbe_number": 34, "onset_of_direct_absorption_at_1_per_μm_eV": 4.02, "onset_above_band_gap_eV": 0.59, "onset_of_direct_absorption_at_10_per_μm_eV": 4.92, "direct_absorption_at_589_nm_per_μm": 0, "efficiency_of_an_ideal_solar_cell_0.5_μm_thick_by_direct_absorption_percent": 0.1}, "structure": {"cell": {"a": 5.098, "c": 9.68}, "sites": [["Cd", "2b", 0, 0, 0], ["Ga", "2c", "1/3", "2/3", 0.25], ["I", "2d", "2/3", "1/3", 0.25], ["O", "12i", 0.0137, 0.3756, 0.6408]], "relaxed_in": "r²SCAN", "starting_structure": "a calculated one from the Alexandria database"}, "ground_state": {"method": "r²SCAN", "program": "dft", "energy_above_hull_meV_per_atom": 0, "magnetic_order": "none"}, "notes_on_the_results": {"notes": ["Every transition is moved up by 1.12 eV, which makes the least direct gap 3.51 eV, as in HSE06. The band gap in HSE06 is 3.43 eV, and without phonons nothing is absorbed between the two.", "The transition across r²SCAN's least direct gap, at Γ, is forbidden or nearly so: its Kane energy 2|p|²/m is under 0.01 eV. The first transition at that point whose mean Kane energy is 1 eV or more lies 0.50 eV higher.", "Direct absorption that is under 1 per μm, but can still matter in a thick piece, begins at the least direct gap of 3.51 eV.", "Some polarisation reaches 1 per μm at 4.00 eV, and at 4.14 eV all of them do, a spread of 0.15 eV. By axis, it is first reached at 4.14 eV across c and 4.00 eV along c.", "Up to 11 eV, the mean ε₂, smoothed by 0.1 eV, has peaks of 2.2 at 5.5 eV and 4.9 at 10.0 eV."]}, "run_times": {"this_property": ["HSE06 single point with band energies (18 atoms, 48 k-points, bands at 3 k-points): 37 s on 16 vCPUs (Intel Xeon).", "r²SCAN single point with independent-particle optics (18 atoms, 75 k-points, 136 bands, k·p interpolation between the k-points): 57 s on 4 vCPUs (Intel Xeon).", "r²SCAN single point with independent-particle optics (18 atoms, 75 k-points, 1 k-point for the optics, 25 empty bands): 21 s on 4 vCPUs (Intel Xeon).", "Together these used 15 vCPU-minutes."]}}